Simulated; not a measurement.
{"formula": "RhSnS3", "space_group": "P2_1/m", "property": "Mössbauer parameters", "of": {"nucleus": "119Sn"}, "method": {"name": "r²SCAN+rVV10", "program": "dft", "known_error": "In our tests its isomer shifts missed 27 measured ones by 0.12 mm/s on average, and its splittings were typically a quarter off, and too large for tin(II)."}, "notes": ["The parameters are for atoms at rest. Velocities are for the γ ray of 23.87 keV. The splitting has the sign of eQVzz, for the excited level's tabulated quadrupole moment Q of −132 mb (Stone, IAEA, INDC(NDS)-0833, 2021).", "The isomer shift is against CaSnO₃ or SnO₂, from the density at the nucleus by a straight line that is fitted to the measured shifts of 27 sites. How well it ranks similar crystals hasn't been tested.", "Spin–orbit coupling is left out, which can move the gradients at and beside Sn. In our tests it moved some heavy elements' by next to nothing, and Bi's in Bi₂Se₃ by over half."], "values": {"sites": {"Sn": {"isomer_shift_mm_per_s": 2.37, "quadrupole_splitting_mm_per_s": 0.36, "Vzz_1e21_V_per_m2": -4.38, "asymmetry": 0.18, "Vzz_axis": "along a"}}}, "structure": {"cell": {"a": 6.312, "b": 3.631, "c": 8.632, "beta": 90.89}, "sites": [["Rh", "2e", 0.0817, 0.25, 0.1721], ["Sn", "2e", 0.4152, 0.25, 0.7982], ["S", "2e", 0.0533, 0.25, 0.6792], ["S", "2e", 0.3866, 0.25, 0.3386], ["S", "2e", 0.7887, 0.25, 0.9877]], "relaxed_in": "r²SCAN+rVV10", "starting_structure": "a calculated one from the Alexandria database"}, "ground_state": {"method": "r²SCAN+rVV10", "program": "dft", "energy_above_hull_meV_per_atom": 89, "magnetic_order": "none"}, "notes_on_the_results": {"notes": ["By Löwdin's projections, Sn's valence shell holds 1.50 s and 1.90 p electrons, of which the p orbital along the axis of Vzz holds 0.64 electrons, and the two across it 0.63 each on average. These counts move charge from anions to cations, so they compare only between sites with like neighbours, and to about 0.03 electron. In our tests an imbalance of under 0.2 electron followed the gradient poorly. In a few test crystals an s electron was worth about +3.6 mm/s of shift, and a p electron −0.4."]}, "run_times": {"this_property": ["r²SCAN+rVV10 single point with electric field gradients, 2 runs (10 atoms): 18 s (900 k-points) and 27 s (2,016 k-points) on 16 vCPUs (AMD EPYC).", "r²SCAN+rVV10 single point (10 atoms, 432 k-points): 16 s on 16 vCPUs (AMD EPYC).", "Together these used 16 vCPU-minutes."]}}